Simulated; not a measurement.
{"formula": "Hf2InP", "space_group": "R-3m", "property": "relaxed structure and formation energy", "method": {"name": "r²SCAN", "program": "dft", "known_error": "On compounds other than oxides and halides in our tests, it missed measured formation enthalpies by 0.06 eV per atom and volumes by 1.6% on average. Its competing phases and elements may have used any of our builds. Put on one zero, their energies agreed within 0.13 meV per atom in nine of ten, but about one magnetic run in fifty ended in another state."}, "notes": ["A learned potential took the relaxation's first steps, and DFT finished it. No distortion of lower symmetry was looked for, except any that an order of spins or orbitals brings, so the crystal may be unstable against one.", "The values with spin–orbit coupling rest on a further run, with no atom moved. All the others leave it out.", "The hull is built from a list of measured and predicted phases of these elements, in the same method. Most of those were relaxed by a learned potential and then loosely by DFT, which in a few left the potential's cell as it was.", "In our tests the cohesive energies of 22 transition metals missed by 0.4 eV per atom on average, and a compound carries its elements' errors in proportion.", "The states at the Fermi level are averaged over about 0.1 eV.", "Our list of phases has no other structure of this formula, so none was compared."], "values": {"formation_energy_eV_per_atom": -0.809, "energy_above_hull_meV_per_atom": 74, "cohesive_energy_eV_per_atom": 5.44, "band_gap_eV": 0.0, "states_at_fermi_level_per_eV_per_atom": 0.31, "unenhanced_sommerfeld_coefficient_mJ_per_K2_per_mol_of_atoms": 0.73, "density_g_per_cm3": 10.14, "volume_Å3_per_atom": 20.58, "magnetic_order": "none", "formation_energy_with_spin_orbit_eV_per_atom": -0.815, "band_gap_with_spin_orbit_eV": 0.0, "states_at_fermi_level_with_spin_orbit_per_eV_per_atom": 0.28, "dimensions_of_bonding": 3, "is_polar": false, "nearest_neighbours_Å": {"Hf–P": 2.51, "Hf–In": 3.1}, "neighbours": {"Hf": "3 P at 2.51 Å, 3 In at 3.10 Å and 9 Hf (6 at 3.54 and 3 at 3.57 Å)", "In": "6 Hf at 3.10 Å and 6 In at 3.54 Å [cuboctahedron]", "P": "6 Hf at 2.51 Å [PHf₆ octahedron]"}, "lowest_mixture_of_other_formulas": [{"formula": "Hf3P2", "space_group": "Pnma", "share_of_atoms": 0.598, "formation_energy_eV_per_atom": -1.26, "structure_is_from": "the Materials Project"}, {"formula": "Hf2In5", "space_group": "P4/mbm", "share_of_atoms": 0.304, "formation_energy_eV_per_atom": -0.251, "structure_is_from": "the Materials Project"}, {"formula": "Hf5In3P", "space_group": "P6_3/mcm", "share_of_atoms": 0.098, "formation_energy_eV_per_atom": -0.548, "structure_is_by_analogy": true}], "energy_above_that_mixture_meV_per_atom": 74}, "structure": {"cell": {"a": 3.542, "c": 22.724}, "sites": [["Hf", "6c", 0, 0, 0.2311], ["In", "3a", 0, 0, 0], ["P", "3b", 0, 0, 0.5]], "relaxed_in": "r²SCAN", "before_relaxation": {"source": "a calculated one from the Alexandria database", "space_group": "R-3m", "cell": {"a": 3.542, "c": 23.004}, "sites": [["Hf", "6c", 0, 0, 0.2306], ["In", "3a", 0, 0, 0], ["P", "3b", 0, 0, 0.5]]}}, "notes_on_the_results": {"notes": ["Through its 3 P, Hf shares edges with 3 Hf, and corners with 9 Hf (Hf–P–Hf 90 to 180°). That count leaves out In.", "The formation energy is relative to hcp Hf, tetragonal In and black P (measured enthalpies usually start from red P or else from white P, which lies higher).", "No lower state came from starting with parallel spins."]}, "run_times": {"relaxation_and_ground_state": ["The learned potential PET-MAD, first guess at the structure, which DFT may not use (4 atoms): 14 s on 4 vCPUs (AMD EPYC).", "r²SCAN single point, 4 runs (4 atoms): from 7 s (121 k-points, spin-polarised) to 12 s (400 k-points, spin-polarised, light settings) on 4 vCPUs (Intel Xeon), summing to 38 s.", "r²SCAN relaxation (4 atoms, 512 k-points, 4 steps): 16 s on 4 vCPUs (Intel Xeon).", "r²SCAN relaxation (4 atoms, 2,700 k-points, 4 steps): 7 s on 16 vCPUs (AMD EPYC).", "r²SCAN single point with band energies (4 atoms, 675 k-points, bands at 267 k-points): 21 s on 4 vCPUs (Intel Xeon).", "r²SCAN single point with density of states (4 atoms, 2,048 k-points): 23 s on 4 vCPUs (Intel Xeon).", "r²SCAN+SOC single point with density of states (4 atoms, 2,048 k-points): 16 s on 16 vCPUs (AMD EPYC).", "Together these used 14 vCPU-minutes."]}}